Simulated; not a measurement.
{"formula": "AlGeSe", "space_group": "R-3m", "property": "phonon spectrum", "method": {"name": "harmonic phonons by finite displacements in r²SCAN+rVV10", "program": "The DFT code for the forces and phonopy 4.13 for the interpolation, with our own scripts for the force constants and sums", "known_error": "In our tests of r²SCAN on insulators without moments, the highest optical frequency at Γ, without any longitudinal shift, was typically 1.3% from the measured one (91 crystals) and the entropy at 298 K 1.2% (62), with nine in ten within about 6 and 4%, but one soft polar mode was 30% too low."}, "notes": ["The force constants are from frozen waves at 4 distinct wavevectors, on a superlattice that is at least 7 Å across.", "The LO–TO splitting is from Born charges and ε∞ found by perturbation theory with r²SCAN.", "The sums over the modes are given whether or not the crystal survives to each temperature, and leave out anharmonicity and thermal expansion.", "An instability between the calculated wavevectors could be missed, as could a weak one to a uniform strain.", "The Debye temperature is that of a Debye spectrum with the same mean frequency, and can lie far from the usual one, which rests on the sound waves.", "The dispersion's lines are in the reciprocal axes of the conventional cell, and run from Γ up to the wave that doubles the primitive cell. A point with * is interpolated, which is least sure for the lowest branches, and can make a real mode imaginary. At ζ = 0 the longitudinal modes have their shift for that direction. On a superlattice under 10 Å across, a low mode with * can be off by half or more, as one was in our test of HfVGe.", "Wavevectors q are in the reciprocal axes of the conventional cell."], "caution": "Some of these results are doubtful; see the notes after them.", "structure": {"cell": {"a": 3.859, "c": 33.795}, "sites": [["Al", "6c", 0, 0, 0.2522], ["Ge", "6c", 0, 0, 0.18], ["Se", "6c", 0, 0, 0.3827]], "relaxed_in": "r²SCAN+rVV10", "starting_structure": "a calculated one, made by putting other elements into a structure from the Materials Project or the Crystallography Open Database and relaxing it with the learned potential PET-OMat"}, "values": {"has_imaginary_modes": false, "highest_frequency_cm-1": 417, "optical_frequencies_at_gamma_cm-1": [56, 56, 65, 65, 105, 161, 257, 286, 286, 288, 288, 298, 298, 402, 417], "frequencies_at_zone_boundary_cm-1": {"q = (0, 0, 3/2)": [17, 17, 32, 51, 51, 66, 66, 96, 164, 257, 286, 286, 288, 288, 298, 298, 416, 417], "q = (0, 1/2, 1)": [64, 67, 91, 102, 105, 113, 127, 180, 182, 258, 266, 269, 272, 289, 332, 352, 386, 388], "q = (1/2, 0, 1/2)": [65, 66, 88, 103, 104, 113, 129, 180, 181, 258, 266, 270, 270, 289, 334, 346, 386, 393]}, "dispersion_cm-1": {"(ζ, 0, 0)": {"ζ = 0": [0, 0, 0, 56, 56, 65, 65, 105, 161, 257, 286, 288, 288, 298, 298, 322, 402, 417], "ζ = 3/8*": [59, 62, 86, 97, 99, 101, 140, 166, 177, 244, 271, 275, 280, 290, 334, 342, 387, 392], "ζ = 3/4*": [46, 54, 64, 77, 89, 101, 130, 139, 162, 243, 277, 281, 292, 294, 325, 333, 393, 396], "ζ = 9/8*": [27, 34, 47, 60, 74, 80, 92, 107, 160, 251, 284, 285, 296, 297, 305, 316, 403, 408], "ζ = 3/2": [64, 67, 91, 102, 105, 113, 127, 180, 182, 258, 266, 269, 272, 289, 332, 352, 386, 388]}, "(ζ, ζ, 0)": {"ζ = 0": [0, 0, 0, 56, 56, 65, 65, 105, 161, 257, 286, 288, 288, 298, 298, 322, 402, 417], "ζ = 1/6*": [49, 66, 67, 94, 99, 108, 128, 145, 164, 240, 278, 285, 288, 294, 329, 332, 389, 394], "ζ = 1/4*": [66, 71, 79, 109, 119, 132, 137, 169, 172, 244, 271, 286, 291, 293, 328, 331, 383, 384], "ζ = 1/3*": [72, 81, 81, 87, 134, 150, 152, 171, 171, 254, 254, 293, 305, 310, 314, 315, 380, 380], "ζ = 1/2": [64, 67, 91, 102, 105, 113, 127, 180, 182, 258, 266, 269, 272, 289, 332, 352, 386, 388]}, "(0, 0, ζ)": {"ζ = 0": [0, 0, 0, 56, 56, 65, 65, 105, 162, 257, 286, 286, 288, 288, 298, 298, 416, 417], "ζ = 3/8*": [6, 6, 12, 55, 55, 65, 65, 104, 163, 257, 286, 286, 288, 288, 298, 298, 416, 417], "ζ = 3/4*": [12, 12, 22, 53, 53, 66, 66, 101, 163, 257, 286, 286, 288, 288, 298, 298, 416, 417], "ζ = 9/8*": [16, 16, 30, 52, 52, 66, 66, 98, 164, 257, 286, 286, 288, 288, 298, 298, 416, 417], "ζ = 3/2": [17, 17, 32, 51, 51, 66, 66, 96, 164, 257, 286, 286, 288, 288, 298, 298, 416, 417]}}, "density_of_states": {"bin_width_cm-1": 25, "percent_of_modes": [0, 3, 12, 9, 10, 7, 7, 2, 0, 4, 6, 18, 2, 9, 0, 10, 1]}, "mean_frequency_cm-1": 209, "mean_frequency_by_element_cm-1": {"Al": 292, "Ge": 196, "Se": 140}, "debye_temperature_of_the_mean_frequency_K": 402, "widest_gap_cm-1": 58, "branch_groups": [{"branches": 9, "range_cm-1": [0, 182], "kinetic_energy_percent": {"Se": 57, "Ge": 32, "Al": 11}}, {"branches": 7, "range_cm-1": [240, 352], "kinetic_energy_percent": {"Al": 49, "Ge": 40, "Se": 11}}, {"branches": 2, "range_cm-1": [380, 417], "kinetic_energy_percent": {"Al": 79, "Ge": 16}}], "zero_point_energy_meV_per_atom": 39.0, "vibrational_free_energy_meV_per_atom": {"50 K": 38, "100 K": 35, "200 K": 17, "298 K": -10, "600 K": -134, "1000 K": -358}, "vibrational_entropy_J_per_K_mol_atoms": {"50 K": 3.8, "100 K": 10.5, "200 K": 22.2, "298 K": 30.7, "600 K": 47.2, "1000 K": 59.7}, "isochoric_heat_capacity_J_per_K_mol_atoms": {"50 K": 6.6, "100 K": 13.2, "200 K": 20.1, "298 K": 22.5, "600 K": 24.3, "1000 K": 24.7}, "isochoric_specific_heat_at_298_K_J_per_g_K": 0.378, "mean_on_site_force_constant_N_per_m": {"Al": 151, "Ge": 211, "Se": 119}, "rms_displacement_along_one_axis_at_298_K_Å": {"Al": 0.108, "Ge": 0.108, "Se": 0.108}, "rms_displacement_along_one_axis_at_0_K_Å": {"Al": 0.054, "Ge": 0.043, "Se": 0.045}, "rms_displacement_by_axis_at_298_K_Å": {"Al": {"c": 0.114, "perpendicular to c": 0.106}, "Ge": {"c": 0.108, "perpendicular to c": 0.108}, "Se": {"c": 0.122, "perpendicular to c": 0.099}}}, "ground_state": {"method": "r²SCAN+rVV10", "program": "dft", "energy_above_hull_meV_per_atom": 12, "magnetic_order": "none"}, "notes_on_the_results": {"notes": ["The optical frequencies at Γ are without the shift of the longitudinal modes, which takes none above the highest.", "The zone's boundary is listed only where a wave doubles the cell. The softest mode there has 46% of its kinetic energy on Ge, 40% on Se and 14% on Al, and moves the atoms mostly perpendicular to c. Ge moves furthest.", "The displacements are rough, since they rest on long waves that slide layers, chains or molecules past one another.", "The remaining notes are on the crystal's structure and ground state.", "At its size, the gap in r²SCAN+rVV10 is typically 20 to 40% too narrow, by our tests, and can be under half the real one."]}, "run_times": {"this_property": ["r²SCAN+rVV10 single point, 7 runs (6 atoms, 200 k-points): 8 to 25 s each on 4 vCPUs (AMD EPYC), summing to 2.4 min.", "r²SCAN+rVV10 single point, 16 runs (12 atoms, 100 k-points): 12 to 22 s each on 16 vCPUs (AMD EPYC), summing to 4.2 min.", "r²SCAN DFPT permittivity and Born charges with their ground state (6 atoms, 169 k-points, 968-point k-mesh for the density and further k-points of its own for the field's response): 49 s on 16 vCPUs (AMD EPYC).", "phonopy, phonon spectrum and thermal properties from given force constants (6 atoms): 2 s on 4 vCPUs (AMD EPYC).", "phonopy, phonon density of states from given force constants (6 atoms): 2 s on 4 vCPUs (AMD EPYC).", "phonopy, phonon dispersion from given force constants (6 atoms): 2 s on 4 vCPUs (AMD EPYC).", "Together these used 91 vCPU-minutes."]}}